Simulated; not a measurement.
{"formula": "Pa3Sb4", "space_group": "I-43d", "property": "surface energy and work function", "of": {"face": "(1 0 0)", "terminations": ["Pa, with 2 Sb at 0.42 Å beneath it as cut", "2 Sb, with 2 Pa at 0.73 Å beneath it as cut"]}, "method": {"name": "r²SCAN+rVV10 on a slab", "program": "dft", "known_error": "In our r²SCAN tests on four faces of Fe and Ni, work functions were 0.25 to 1.0 eV too low, and Fe's mean surface energy matched measurement; other magnets' are untested."}, "notes": ["The slab was started in the crystal's magnetic order, and no other was tried at the face.", "Its f electrons can settle in other orbitals than the crystal's, which isn't checked directly. In our tests that moved a metal's surface energy by about 0.1 J/m², and made an oxide's far too high.", "The surface stress is rough: in our test on one face of a metal, it went from 0.8 to 1.9 N/m with the mesh and the thickness.", "The moments are sizes, for each element's outermost atoms, however deep those lie. Each is within a sphere whose radius is about 0.4 of its atom's shortest bond, so a change in that bond at the face changes the value by that alone.", "The cut breaks 19.1 Pa–Sb (3.13 to 3.21 Å) bonds per nm², for the two new faces together.", "The slab's two sides differ, so its energy and stress are their means, and any pair of numbers is in the order of the terminations.", "The slab is bare and stoichiometric. A learned potential (PET-OMat) chose its cut and starting positions, from which r²SCAN+rVV10 relaxed it, with its middle held. A reconstruction may have been missed, and no other thickness was tried.", "The values leave out spin–orbit coupling.", "The remaining notes are on the crystal's structure and ground state.", "Few compounds of Pa have been made, so a missing competing phase is likelier than usual.", "A partly filled 5f shell has several states in r²SCAN, and a calculation can end in one that is up to 0.1 eV per atom above the lowest, with another gap and another ranking of the magnetic orders. In our tests, r²SCAN's volumes for metals with moments on uranium, plutonium or americium ran from 6% too small to 15% too large.", "The ground state's moments on protactinium are the spins alone, without the orbital moments that spin–orbit coupling brings. The real moments on protactinium, and their order, may be quite different, and in many such metals they vanish.", "DFT can miss strong correlation in the 5f bands of protactinium, so the real states at the Fermi level may be quite different.", "r²SCAN+rVV10 can give a metal moments that are too large, or that the real one lacks, and can choose the wrong order."], "caution": "The crystal's structure or ground state is in some doubt; see the notes after the results.", "structure": {"cell": {"a": 9.157}, "sites": [["Pa", "12a", 0.375, 0, 0.25], ["Sb", "16c", 0.0793, 0.0793, 0.0793]], "relaxed_in": "r²SCAN+rVV10", "starting_structure": "a calculated one from the Materials Project", "slab": {"atoms": 42, "thickness_A": 13.7, "surface_cell": {"a": 9.16, "b": 9.16, "gamma": 90.0}}}, "values": {"mean_surface_energy_J_per_m2": 1.21, "work_function_eV": [3.49, 4.18], "mean_tensile_surface_stress_averaged_over_directions_N_per_m": 0.2, "outer_atoms_move_out_from_slab_middle_A": [{"Pa": -0.32}, {"Sb": 0.15}], "moment_within_spheres_of_topmost_atoms_μB": [{"Pa": 1.18}, {"Pa": 0.87}], "their_moment_within_spheres_in_the_crystal_μB": [{"Pa": 0.85}, {"Pa": 0.85}]}, "ground_state": {"method": "r²SCAN+rVV10", "program": "dft", "energy_above_hull_meV_per_atom": 0, "magnetic_order": "ferromagnetic"}, "notes_on_the_results": {"notes": ["Another cut of this face gives 1.14 J/m², as the mean of its two sides.", "Another cut of this face gives 1.21 J/m².", "The remaining notes are on the crystal's structure and ground state.", "Spin–orbit coupling takes the ground state's density of states at the Fermi level from 1.41 to 1.78 per eV per atom. So large a change may come from a sharp peak, and is then unreliable."]}, "run_times": {"this_property": ["The learned potential PET-OMat, first guess at the structure, which DFT may not use (14 atoms): 8 s on 4 vCPUs (AMD EPYC).", "The learned potential PET-OMat, screening and relaxations of candidate slabs, 4 runs: from 34 s (at most 96 atoms, 1 face) to 1.7 min (at most 96 atoms, 7 faces) on 16 vCPUs, summing to 4.7 min.", "r²SCAN+rVV10 relaxation in a fixed cell, 5 runs (spin-polarised, cell with vacuum): from 4.3 min (28 atoms, 25 k-points, 7 steps) to 9.0 min (42 atoms, 15 k-points, 6 steps) on 16 vCPUs, summing to 31 min.", "r²SCAN+rVV10 relaxation in a fixed cell, 2 runs (spin-polarised, cell with vacuum): 10 min (84 atoms, 8 k-points, 8 steps) and 21 min (56 atoms, 15 k-points, 10 steps) on 32 vCPUs.", "r²SCAN+rVV10 relaxation in a fixed cell (42 atoms, 16 k-points, spin-polarised, cell with vacuum, 6 steps): 27 s on one H100 GPU.", "r²SCAN+rVV10 single point, 3 runs (spin-polarised): from 16 s (14 atoms, 540 k-points) to 23 s (42 atoms, 35 k-points, cell with vacuum) on one H100 GPU, summing to 55 s.", "r²SCAN+rVV10 single point, 8 runs (spin-polarised): from 3.6 min (28 atoms, 49 k-points, cell with vacuum) to 14 min (42 atoms, 36 k-points, cell with vacuum) on 16 vCPUs, summing to 64 min.", "r²SCAN+rVV10 single point, 2 runs (spin-polarised, cell with vacuum): 6.4 min (84 atoms, 18 k-points) and 12 min (56 atoms, 28 k-points) on 32 vCPUs (Intel Xeon).", "Together these used 53 vCPU-hours and 82 s of an H100.", "These runs were for 8 cuts of its faces together."]}}